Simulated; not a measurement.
{"formula": "Sr3Al2VO9", "space_group": "P-3m1", "property": "relaxed structure and formation energy", "method": {"name": "r²SCAN", "program": "dft", "known_error": "On oxides and halides in our tests, it missed measured formation enthalpies by 0.07 eV per atom and volumes by 1% on average. Its competing phases and elements may have used any of our builds. Put on one zero, their energies agreed within 0.13 meV per atom in nine of ten, but about one magnetic run in fifty ended in another state."}, "notes": ["A learned potential took the relaxation's first steps, and DFT finished it. No distortion of lower symmetry was looked for, except any that an order of spins or orbitals brings, so the crystal may be unstable against one.", "The hull is built from a list of measured and predicted phases of these elements, in the same method. Most of those were relaxed by a learned potential and then loosely by DFT, which in a few left the potential's cell as it was.", "In our tests the cohesive energies of 22 transition metals missed by 0.4 eV per atom on average, and a compound carries its elements' errors in proportion.", "The states at the Fermi level are averaged over about 0.1 eV.", "A label such as Sr1 counts that element's sites, in the structure's order.", "The formation energy is relative to fcc Sr (ferromagnetic in r²SCAN, unlike the real metal; the moments lower that metal by about 8 meV per Sr atom), fcc Al, bcc V and O₂ molecules.", "Our list of phases has no other structure of this formula, so none was compared.", "r²SCAN can give a metal moments that are too large, or that the real one lacks, and can choose the wrong order."], "caution": "Some of these results are doubtful; see the notes after them.", "values": {"formation_energy_eV_per_atom": -3.036, "energy_above_hull_meV_per_atom": 87, "cohesive_energy_eV_per_atom": 5.89, "band_gap_eV": 0.0, "states_at_fermi_level_per_eV_per_atom": 0.22, "unenhanced_sommerfeld_coefficient_mJ_per_K2_per_mol_of_atoms": 0.51, "density_g_per_cm3": 5.17, "volume_Å3_per_atom": 10.96, "magnetic_order": "antiferromagnetic", "kind_of_order_is_decided_in_this_method": false, "net_moment_μB_per_formula_unit": 0.0, "dimensions_of_bonding": 3, "is_polar": false, "nearest_neighbours_Å": {"Al–O": 1.88, "V–O": 1.88, "Sr–O": 2.68}, "neighbours": {"Sr1": "12 O (6 at 2.68 and 6 at 2.70 Å) [SrO₁₂ cuboctahedron]", "Sr2": "12 O (9 at 2.68 and 3 at 2.69 Å) [SrO₁₂ cuboctahedron]", "Al": "6 O (3 at 1.88 and 3 at 1.94 Å) [AlO₆ octahedron]", "V": "6 O at 1.88 Å [VO₆ octahedron]", "O1": "2 Al at 1.88 Å (180° apart) and 4 Sr at 2.68 Å", "O2": "1 V at 1.88 Å, 1 Al at 1.94 Å (V–O–Al 179°) and 4 Sr (2 at 2.68, 1 at 2.69 and 1 at 2.70 Å)"}, "shortest_distances_of_other_pairs_Å": {"Sr–Al": 3.25, "Sr–V": 3.29, "Al–Al": 3.76, "Sr–Sr": 3.79, "Al–V": 3.82}, "lowest_mixture_of_other_formulas": [{"formula": "Sr5V3O12(O2)", "space_group": "P6_3/m", "share_of_atoms": 0.489, "formation_energy_eV_per_atom": -2.934, "structure_is_by_analogy": true}, {"formula": "Sr3Al4O9", "space_group": "P-1", "share_of_atoms": 0.356, "formation_energy_eV_per_atom": -3.296, "structure_is_by_analogy": true}, {"formula": "SrAl2O4", "space_group": "P2_1", "share_of_atoms": 0.156, "formation_energy_eV_per_atom": -3.323, "structure_is_from": "the Materials Project"}], "energy_above_that_mixture_meV_per_atom": 87}, "structure": {"cell": {"a": 5.363, "c": 6.599}, "sites": [["Sr", "1a", 0, 0, 0], ["Sr", "2d", "1/3", "2/3", 0.3318], ["Al", "2d", "1/3", "2/3", 0.8386], ["V", "1b", 0, 0, 0.5], ["O", "3e", 0.5, 0, 0], ["O", "6i", 0.1654, 0.8346, 0.6641]], "relaxed_in": "r²SCAN", "before_relaxation": {"source": "a calculated one from the Alexandria database", "space_group": "P-3m1", "cell": {"a": 5.429, "c": 6.668}, "sites": [["Sr", "1a", 0, 0, 0], ["Sr", "2d", "1/3", "2/3", 0.3298], ["Al", "2d", "1/3", "2/3", 0.8416], ["V", "1b", 0, 0, 0.5], ["O", "3e", 0.5, 0, 0], ["O", "6i", 0.166, 0.834, 0.6648]]}}, "notes_on_the_results": {"notes": ["Through its 12 O, Sr1 shares faces with 6 Sr, 6 Al and 2 V, and corners with 12 Sr. Through its 12 O, Sr2 shares faces with 6 Sr, 5 Al and 3 V, and corners with 12 Sr. Through its 6 O, Al shares faces with 8 Sr, and corners with 3 Al (Al–O–Al 180°) and 3 V. Through its 6 O, V shares faces with 8 Sr, and corners with 6 Al.", "The magnetic order is undecided, since the lowest states are too close to rank with confidence.", "Its Fermi level lies about 0.3 eV below a gap of about 1.6 eV, with 2 holes between them for every 30 atoms. The crystal's carriers and moments are those of holes in its anions' p bands. A functional without exact exchange spreads such holes too far, and so can a hybrid on the same symmetric structure. A real crystal would probably trap them, on single anions or in bonds between two, and not be a magnetic metal."]}, "run_times": {"relaxation_and_ground_state": ["The learned potential PET-OMat, first guess at the structure, which DFT may not use (15 atoms): 10 s on 4 vCPUs (Intel Xeon).", "r²SCAN single point, 3 runs (15 atoms): from 6 s (144 k-points, light settings) to 9 s (144 k-points, spin-polarised, light settings) on 4 vCPUs (AMD EPYC), summing to 22 s.", "r²SCAN single point, 7 runs (spin-polarised): from 7 s (15 atoms, 144 k-points, light settings) to 27 s (30 atoms, 72 k-points, light settings) on 16 vCPUs (AMD EPYC), summing to 1.8 min.", "r²SCAN relaxation (15 atoms, 288 k-points, spin-polarised, 5 steps): 12 s on 16 vCPUs (Intel Xeon).", "r²SCAN single point with band energies (30 atoms, 243 k-points, bands at 69 k-points, spin-polarised): 32 s on 16 vCPUs (AMD EPYC).", "Together these used 43 vCPU-minutes."]}}